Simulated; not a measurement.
{"formula": "PtSnSe", "space_group": "Pca2_1", "property": "phonon spectrum", "method": {"name": "harmonic phonons by finite displacements in r²SCAN", "program": "The DFT code for the forces and phonopy 4.13 for the interpolation, with our own scripts for the force constants and sums", "known_error": "In our tests of r²SCAN on insulators without moments, the highest optical frequency at Γ, without any longitudinal shift, was typically 1.3% from the measured one (91 crystals) and the entropy at 298 K 1.2% (62), with nine in ten within about 6 and 4%, but one soft polar mode was 30% too low."}, "notes": ["The force constants are from frozen waves at 8 distinct wavevectors, on a superlattice that is at least 12 Å across.", "The LO–TO splitting is from Born charges and ε∞ found by perturbation theory with r²SCAN.", "The optical frequencies at Γ are without the shift of the longitudinal modes.", "The sums over the modes are given whether or not the crystal survives to each temperature, and leave out anharmonicity and thermal expansion.", "An instability between the calculated wavevectors could be missed, as could a weak one to a uniform strain.", "The Debye temperature is that of a Debye spectrum with the same mean frequency, and can lie far from the usual one, which rests on the sound waves.", "The dispersion's lines are in the reciprocal axes of the conventional cell, and run from Γ up to the wave that doubles the primitive cell. A point with * is interpolated, which is least sure for the lowest branches, and can make a real mode imaginary. At ζ = 0 the longitudinal modes have their shift for that direction.", "Wavevectors q are in the reciprocal axes of the conventional cell.", "The values leave out spin–orbit coupling."], "caution": "The crystal's structure or ground state is in some doubt; see the notes after the results.", "structure": {"cell": {"a": 6.319, "b": 6.335, "c": 6.297}, "sites": [["Pt", "4a", 0.0009, 0.2457, 0], ["Sn", "4a", 0.1207, 0.6276, 0.1201], ["Se", "4a", 0.1223, 0.1286, 0.3783]], "relaxed_in": "r²SCAN", "starting_structure": "a calculated one from the Materials Cloud three-dimensional crystals database, as copied in the data set Massive Atomic Diversity"}, "values": {"has_imaginary_modes": false, "highest_frequency_cm-1": 220, "optical_frequencies_at_gamma_cm-1": [82, 82, 84, 84, 91, 94, 118, 122, 123, 140, 143, 143, 143, 151, 156, 157, 163, 164, 184, 185, 187, 188, 191, 193, 196, 198, 199, 204, 204, 205, 212, 214, 215], "highest_longitudinal_frequency_at_gamma_cm-1": 218, "frequencies_at_zone_boundary_cm-1": {"q = (0, 1/2, 0)": [51, 53, 59, 63, 90, 93, 93, 102, 105, 113, 115, 117, 126, 128, 130, 134, 160, 164, 171, 176, 176, 178, 187, 187, 189, 189, 192, 195, 196, 201, 203, 205, 210, 212, 216, 217], "q = (1/2, 0, 0)": [55, 55, 59, 59, 94, 94, 99, 99, 103, 103, 113, 113, 128, 128, 135, 135, 161, 161, 171, 171, 180, 180, 185, 185, 191, 191, 192, 192, 196, 196, 206, 206, 210, 210, 216, 216], "q = (0, 0, 1/2)": [56, 56, 57, 57, 96, 96, 97, 97, 106, 106, 108, 108, 131, 131, 135, 135, 160, 160, 172, 172, 180, 180, 185, 185, 189, 189, 194, 194, 198, 198, 203, 203, 208, 208, 217, 217], "q = (1/2, 1/2, 0)": [67, 67, 78, 78, 86, 86, 94, 94, 105, 105, 114, 114, 122, 122, 132, 132, 166, 166, 173, 173, 181, 181, 183, 183, 191, 191, 194, 194, 196, 196, 205, 205, 215, 215, 217, 217], "q = (0, 1/2, 1/2)": [72, 72, 76, 76, 88, 88, 91, 91, 107, 107, 111, 111, 126, 126, 131, 131, 168, 168, 169, 169, 180, 180, 180, 180, 193, 193, 194, 194, 200, 200, 204, 204, 213, 213, 217, 217], "q = (1/2, 0, 1/2)": [77, 77, 77, 77, 84, 84, 84, 84, 110, 110, 110, 110, 129, 129, 129, 129, 168, 168, 168, 168, 183, 183, 183, 183, 193, 193, 193, 193, 201, 201, 201, 201, 215, 215, 215, 215], "q = (1/2, 1/2, 1/2)": [82, 82, 82, 82, 86, 86, 86, 86, 101, 101, 101, 101, 137, 137, 137, 137, 158, 158, 158, 158, 189, 189, 189, 189, 193, 193, 193, 193, 202, 202, 202, 202, 220, 220, 220, 220]}, "dispersion_cm-1": {"(ζ, 0, 0)": {"ζ = 0": [0, 0, 0, 82, 82, 85, 86, 91, 94, 118, 122, 123, 140, 143, 143, 145, 151, 156, 163, 164, 169, 184, 185, 188, 190, 191, 193, 196, 198, 199, 204, 205, 207, 212, 214, 216], "ζ = 1/4*": [29, 30, 58, 76, 78, 89, 92, 93, 96, 113, 117, 121, 132, 136, 139, 140, 156, 162, 167, 168, 173, 183, 185, 186, 190, 191, 192, 196, 197, 200, 202, 205, 207, 213, 214, 216], "ζ = 1/2": [55, 55, 59, 59, 94, 94, 99, 99, 103, 103, 113, 113, 128, 128, 135, 135, 161, 161, 171, 171, 180, 180, 185, 185, 191, 191, 192, 192, 196, 196, 206, 206, 210, 210, 216, 216]}, "(0, ζ, 0)": {"ζ = 0": [0, 0, 0, 82, 84, 84, 85, 91, 94, 118, 122, 123, 140, 143, 143, 145, 151, 156, 157, 163, 164, 185, 185, 187, 188, 193, 195, 196, 198, 199, 204, 204, 210, 214, 215, 218], "ζ = 1/4*": [29, 30, 58, 76, 79, 87, 92, 95, 95, 116, 120, 121, 134, 135, 136, 140, 155, 163, 164, 166, 171, 183, 186, 186, 188, 191, 193, 197, 197, 202, 202, 204, 209, 215, 215, 216], "ζ = 1/2": [51, 53, 59, 63, 90, 93, 93, 102, 105, 113, 115, 117, 126, 128, 130, 134, 160, 164, 171, 176, 176, 178, 187, 187, 189, 189, 192, 195, 196, 201, 203, 205, 210, 212, 216, 217]}, "(0, 0, ζ)": {"ζ = 0": [0, 0, 0, 82, 84, 85, 85, 91, 94, 118, 122, 123, 140, 143, 143, 145, 156, 157, 163, 164, 165, 184, 186, 187, 188, 191, 193, 198, 199, 201, 204, 204, 205, 212, 214, 215], "ζ = 1/4*": [30, 30, 58, 77, 78, 88, 90, 92, 99, 112, 117, 120, 135, 137, 139, 140, 158, 158, 167, 171, 173, 182, 186, 186, 187, 193, 193, 195, 197, 200, 204, 204, 204, 213, 214, 216], "ζ = 1/2": [56, 56, 57, 57, 96, 96, 97, 97, 106, 106, 108, 108, 131, 131, 135, 135, 160, 160, 172, 172, 180, 180, 185, 185, 189, 189, 194, 194, 198, 198, 203, 203, 208, 208, 217, 217]}}, "density_of_states": {"bin_width_cm-1": 20, "percent_of_modes": [0, 1, 3, 7, 12, 10, 11, 2, 12, 24, 18, 0]}, "mean_frequency_cm-1": 150, "mean_frequency_by_element_cm-1": {"Pt": 126, "Sn": 150, "Se": 175}, "debye_temperature_of_the_mean_frequency_K": 288, "widest_gap_cm-1": 6, "branch_groups": [{"branches": 16, "range_cm-1": [0, 145], "kinetic_energy_percent": {"Pt": 54, "Sn": 32, "Se": 14}}, {"branches": 20, "range_cm-1": [151, 220], "kinetic_energy_percent": {"Se": 49, "Sn": 34, "Pt": 17}}], "zero_point_energy_meV_per_atom": 27.9, "vibrational_free_energy_meV_per_atom": {"50 K": 27, "100 K": 23, "200 K": 3, "298 K": -29, "600 K": -169, "1000 K": -414}, "vibrational_entropy_J_per_K_mol_atoms": {"50 K": 3.6, "100 K": 12.2, "200 K": 26.1, "298 K": 35.4, "600 K": 52.4, "1000 K": 65.0}, "isochoric_heat_capacity_J_per_K_mol_atoms": {"50 K": 7.7, "100 K": 17.0, "200 K": 22.5, "298 K": 23.8, "600 K": 24.6, "1000 K": 24.8}, "isochoric_specific_heat_at_298_K_J_per_g_K": 0.182, "mean_on_site_force_constant_N_per_m": {"Pt": 206, "Sn": 177, "Se": 150}, "rms_displacement_along_one_axis_at_298_K_Å": {"Pt": 0.065, "Sn": 0.071, "Se": 0.07}, "rms_displacement_along_one_axis_at_0_K_Å": {"Pt": 0.029, "Sn": 0.034, "Se": 0.037}, "rms_displacement_by_axis_at_298_K_Å": {"Pt": {"a": 0.065, "b": 0.063, "c": 0.066}, "Sn": {"a": 0.07, "b": 0.072, "c": 0.071}, "Se": {"a": 0.069, "b": 0.07, "c": 0.07}}}, "ground_state": {"method": "r²SCAN", "program": "dft", "energy_above_hull_meV_per_atom": 0, "magnetic_order": "none"}, "notes_on_the_results": {"notes": ["The zone's boundary is listed only where a wave doubles the cell. The softest mode there has 46% of its kinetic energy on Pt, 42% on Sn and 12% on Se, and moves the atoms mostly along c. Sn moves furthest.", "The remaining notes are on the crystal's structure and ground state.", "In r²SCAN, a gap as narrow as this crystal's is often half the real one, or less."]}, "run_times": {"this_property": ["r²SCAN single point (12 atoms, 256 k-points): 72 s on 4 vCPUs (AMD EPYC).", "r²SCAN single point, 81 runs: from 26 s (12 atoms, 256 k-points) to 1.7 min (24 atoms, 128 k-points) on 16 vCPUs, summing to 96 min.", "r²SCAN DFPT permittivity and Born charges with their ground state (12 atoms, 150 k-points, 576-point k-mesh for the density and further k-points of its own for the field's response): 4.1 min on 16 vCPUs (AMD EPYC).", "phonopy, phonon spectrum and thermal properties from given force constants (12 atoms): 2 s on 4 vCPUs (AMD EPYC).", "phonopy, phonon density of states from given force constants (12 atoms): 2 s on 4 vCPUs (AMD EPYC).", "phonopy, phonon dispersion from given force constants (12 atoms): 2 s on 4 vCPUs (AMD EPYC).", "Together these used 27 vCPU-hours."]}}